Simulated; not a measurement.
{"material": "amorphous SiO₂/largely crystalline HfO₂ with an oxide layer of 75% Y and 25% Ti", "family": "dipole layers between amorphous silica and largely crystalline hafnia", "design": {"dopant": "Ti", "codopant": "Y", "share": 75}, "added_cations_1e14_per_cm2": {"Ti": 1.81, "Y": 5.44}, "method": "Learned potentials made this structure. NEP89 quenched the two films, and PET-MAD relaxed them, and then, with every mass set to 25 u, melted the middle of the stack at 5000 K, held it at 3200 K for 4.5 ps, cooled it to 1400 K in 9 ps and then to 100 K, and relaxed it. r²SCAN at 500 eV (PAW, Γ point, dipole correction) then relaxed it for up to 12 steps, towards 0.12 eV/Å. Atoms tagged 0 stayed where the potentials put them, and those tagged 2 moved as one body. The undoped stacks' and crystalline oxides' values were calculated beforehand in the DFT code, with the same PAW files. A threshold shift is the vacuum step of a blank, which is the same stack with a layer of HfO₂, less this stack's.", "check_against_measurements": "This method missed its check: for six elements, differences between mean shifts were 0.32 V off, where 0.25 was allowed and predicting no change gives 0.44. That supports a large change's direction, and not its size. The other quantities are unchecked. Measured with Ti alone, in other stacks: about +0.25 V for 1 nm of its oxide (Maeng et al., Applied Physics Letters 96, 082905, 2010). Measured with Y alone, in other stacks: −0.14 V for 0.1 nm of its oxide, and −0.22 V for 0.7 nm (Zheng et al., IEEE Transactions on Electron Devices, 2022).", "limits": "There is no silicon channel, gate metal or fixed charge, and the layer was put at the interface by hand. The potentials have no explicit long-range electrostatics. PET-MAD's energies favour large dipoles more than r²SCAN's do, so it probably exaggerates differences between layers. The slab's free faces can set its gap. The melt's height is fixed by an assumed volume for each oxide, which the added thickness mostly repeats.", "note": "This is one small glass. Its step scatters from glass to glass by 0.6 to 1.2 V, depending on the layer, so only the mean of many is a prediction. A state's shares are as the DFT code divides it among the atoms, and another division would give other shares.", "zero_of_the_shifts": "The blank only adds HfO₂ to HfO₂, which should shift nothing, yet its vacuum step lies 0.26 ± 0.05 V from that of the stack with no layer, for an unknown cause. So the zero of these shifts is unsure by about that much, and those from the blank were mostly more negative than the measured ones. This layer's mean shift is negative from the blank and positive from the stack with no layer, so the calculation doesn't show which way it moves a threshold.", "threshold_shift_of_all_cells_V": {"mean": -0.217, "standard_error": 0.07, "cells": 128, "mean_from_the_stack_with_no_layer": 0.047}, "r2SCAN": {"vacuum_step_hafnia_less_silica_eV": -1.348, "slab_gap_eV": 3.001, "highest_filled_state_shares": {"Si": 0.0, "O": 0.94, "Hf": 0.04, "Ti": 0.01, "Y": 0.01}, "lowest_empty_state_shares": {"Si": 0.0, "O": 0.19, "Hf": 0.04, "Ti": 0.76, "Y": 0.01}, "threshold_shift_V": -0.268, "largest_force_left_eV_per_angstrom": 0.283, "dopants": {"Ti": {"effective_coordination_number": 4.56, "oxygen_bond_angstrom": 1.886, "share_of_its_oxygens_on_Si": 0.0, "share_of_its_oxygens_on_Hf": 0.67}, "Y": {"effective_coordination_number": 5.22, "oxygen_bond_angstrom": 2.286, "share_of_its_oxygens_on_Si": 0.48, "share_of_its_oxygens_on_Hf": 0.48}}, "Si_O_Si_bridges": 42, "oxygens_on_one_Si": 12, "O_O_bonds": 0}, "structure_from_the_learned_potentials": {"cell_angstrom": [10.5, 10.5, 29.0], "elements": "Si O Si O O O O O O Si O O O O Si Si O Si O Si O O O O Si O Si Si O O Si O O Si Si Si O O O Si O Si O O O Si Si Si Si O O O O O O O O O O O Si Si O O Si O O Si O O O O Hf O O O O O O O O O O O Hf Hf Hf O Hf O O O O O Hf Hf O O Hf O Hf O O O Hf O O O O Hf Hf O O Hf O O O O Hf Hf O O Hf Hf O O Hf O O Hf O O O Hf Hf O O O Hf O Hf O Hf O O O Ti O Y O Y O O Y O Ti Y O O O O Y Y O O", "tags": "111010101100101011100001100001100000100110101101111001101110001000011100111121222112111212221112212122221211222122212111211211122111122112212222111111111111111111111", "positions_angstrom": [[4.606, 0.067, 11.849], [0.071, 0.938, 10.396], [10.198, 1.32, 11.959], [9.895, 1.526, 6.197], [3.841, 1.482, 12.248], [2.95, 8.216, 5.475], [4.106, 9.664, 13.113], [3.954, 6.67, 8.9], [8.459, 5.138, 12.68], [8.396, 3.748, 11.764], [7.539, 0.433, 5.428], [5.524, 9.154, 5.4], [2.367, 2.009, 15.363], [8.316, 4.594, 7.84], [7.706, 10.009, 11.642], [4.426, 3.384, 8.723], [3.132, 4.036, 12.17], [7.205, 4.735, 8.977], [2.064, 2.474, 10.406], [0.412, 2.685, 6.74], [1.203, 8.597, 7.386], [1.874, 0.763, 8.364], [1.94, 2.366, 6.324], [6.759, 6.253, 9.381], [5.276, 6.662, 9.887], [10.326, 4.081, 6.175], [7.068, 9.426, 5.87], [8.041, 10.284, 8.47], [0.317, 2.795, 8.369], [5.297, 8.246, 10.127], [2.565, 3.332, 16.249], [9.375, 7.399, 7.42], [2.1, 6.208, 6.969], [9.219, 7.242, 5.803], [4.06, 9.236, 6.129], [2.875, 1.327, 7.174], [4.393, 9.925, 16.109], [3.12, 4.274, 8.394], [8.546, 5.795, 5.478], [3.997, 5.377, 12.464], [6.229, 0.052, 12.16], [1.636, 7.568, 6.196], [7.218, 2.952, 12.529], [5.764, 4.244, 8.369], [7.902, 4.029, 10.249], [3.375, 2.714, 11.295], [8.265, 1.59, 6.305], [4.024, 8.982, 9.381], [1.317, 7.527, 10.427], [4.598, 2.973, 10.266], [7.692, 10.086, 10.018], [0.289, 7.352, 5.27], [3.415, 0.221, 6.13], [0.804, 7.377, 11.928], [2.567, 8.522, 10.014], [9.588, 9.929, 8.134], [3.16, 6.52, 13.151], [4.238, 10.399, 10.251], [7.962, 8.587, 12.357], [7.849, 1.303, 7.884], [10.303, 8.498, 8.184], [2.657, 5.803, 8.444], [1.61, 6.097, 9.648], [7.112, 9.356, 7.502], [8.732, 4.411, 6.296], [4.313, 8.902, 7.681], [8.168, 8.371, 5.268], [1.044, 1.737, 9.39], [0.797, 0.952, 13.07], [10.47, 8.113, 9.716], [4.19, 2.051, 7.82], [7.878, 3.098, 5.804], [5.72, 7.362, 19.492], [5.067, 5.027, 13.652], [0.54, 5.962, 20.011], [5.904, 3.686, 18.061], [0.671, 4.315, 23.73], [7.524, 9.183, 16.232], [4.172, 4.316, 23.73], [0.672, 9.564, 23.731], [9.424, 1.906, 21.721], [3.604, 4.582, 16.086], [2.993, 2.915, 17.787], [7.672, 9.563, 23.73], [6.772, 4.183, 13.994], [0.345, 4.72, 18.155], [4.17, 4.71, 18.337], [4.174, 9.564, 23.731], [2.266, 7.246, 19.508], [5.923, 9.881, 21.911], [5.921, 1.908, 21.721], [9.424, 9.881, 21.91], [4.156, 3.337, 19.9], [4.267, 0.77, 19.97], [9.468, 7.303, 19.604], [2.422, 8.414, 23.302], [4.169, 7.124, 23.668], [6.244, 9.1, 18.623], [9.423, 3.164, 23.303], [5.988, 7.381, 14.98], [4.173, 5.749, 22.201], [7.675, 4.314, 23.731], [7.675, 7.122, 23.671], [4.174, 1.874, 23.678], [7.836, 10.348, 17.826], [2.422, 4.633, 21.912], [0.745, 3.22, 19.48], [9.21, 8.913, 18.468], [9.424, 4.628, 21.908], [5.923, 3.164, 23.304], [9.424, 8.413, 23.302], [7.739, 4.79, 15.703], [0.673, 7.122, 23.675], [4.174, 0.502, 22.205], [2.417, 7.16, 21.717], [4.112, 6.046, 20.033], [0.674, 1.873, 23.677], [0.73, 8.594, 20.091], [7.282, 3.073, 16.772], [4.448, 10.147, 18.102], [2.424, 1.911, 21.723], [7.595, 6.635, 19.942], [9.369, 2.168, 19.629], [2.423, 3.166, 23.306], [0.725, 0.748, 20.151], [9.46, 6.164, 17.897], [2.494, 1.95, 19.582], [5.924, 4.631, 21.913], [5.924, 7.157, 21.719], [5.985, 2.293, 19.661], [5.495, 6.33, 17.798], [9.292, 3.29, 17.72], [7.729, 3.247, 19.912], [7.674, 0.499, 22.204], [0.672, 5.751, 22.201], [9.88, 0.746, 18.106], [6.074, 1.108, 17.94], [7.673, 1.872, 23.673], [0.674, 0.501, 22.204], [7.81, 0.698, 19.931], [7.675, 5.748, 22.202], [9.426, 7.156, 21.719], [5.923, 8.414, 23.301], [2.424, 9.885, 21.914], [8.222, 1.323, 16.305], [2.331, 0.272, 18.278], [0.645, 9.882, 18.747], [4.89, 5.758, 11.159], [3.939, 6.623, 15.118], [3.836, 8.464, 19.116], [7.734, 6.969, 16.402], [1.282, 8.234, 17.75], [2.273, 5.674, 18.169], [9.459, 7.14, 12.931], [2.193, 8.177, 15.088], [0.684, 8.364, 15.96], [6.006, 9.488, 14.667], [8.814, 0.517, 12.248], [9.793, 2.927, 11.903], [0.566, 10.166, 15.758], [0.997, 3.856, 16.39], [2.423, 0.046, 14.35], [10.364, 1.746, 16.176], [6.208, 2.751, 15.165], [9.718, 7.443, 15.136]]}, "structure_after_r2SCAN": {"cell_angstrom": [10.5, 10.5, 29.0], "elements": "Si O Si O O O O O O Si O O O O Si Si O Si O Si O O O O Si O Si Si O O Si O O Si Si Si O O O Si O Si O O O Si Si Si Si O O O O O O O O O O O Si Si O O Si O O Si O O O O Hf O O O O O O O O O O O Hf Hf Hf O Hf O O O O O Hf Hf O O Hf O Hf O O O Hf O O O O Hf Hf O O Hf O O O O Hf Hf O O Hf Hf O O Hf O O Hf O O O Hf Hf O O O Hf O Hf O Hf O O O Ti O Y O Y O O Y O Ti Y O O O O Y Y O O", "tags": "111010101100101011100001100001100000100110101101111001101110001000011100111121222112111212221112212122221211222122212111211211122111122112212222111111111111111111111", "positions_angstrom": [[4.524, 0.144, 11.695], [0.13, 0.972, 10.479], [10.12, 1.502, 11.958], [9.895, 1.526, 6.197], [3.669, 1.482, 12.188], [2.95, 8.216, 5.475], [4.096, 9.648, 12.891], [3.954, 6.67, 8.9], [8.49, 5.356, 12.528], [8.389, 3.921, 11.716], [7.539, 0.433, 5.428], [5.524, 9.154, 5.4], [2.492, 2.166, 15.076], [8.316, 4.594, 7.84], [7.608, 10.213, 11.596], [4.426, 3.384, 8.723], [3.136, 4.114, 12.112], [7.185, 4.794, 8.934], [2.034, 2.571, 10.354], [0.412, 2.685, 6.74], [1.203, 8.597, 7.386], [1.874, 0.763, 8.364], [1.94, 2.366, 6.324], [6.783, 6.352, 9.215], [5.318, 6.694, 9.806], [10.326, 4.081, 6.175], [7.068, 9.426, 5.87], [8.041, 10.284, 8.47], [0.317, 2.795, 8.369], [5.266, 8.267, 10.133], [2.568, 3.554, 15.863], [9.375, 7.399, 7.42], [2.1, 6.208, 6.969], [9.219, 7.242, 5.803], [4.06, 9.236, 6.129], [2.875, 1.327, 7.174], [4.317, 10.036, 15.724], [3.12, 4.274, 8.394], [8.546, 5.795, 5.478], [4.048, 5.447, 12.283], [6.132, 0.316, 12.01], [1.636, 7.568, 6.196], [7.269, 3.154, 12.569], [5.764, 4.244, 8.369], [7.821, 4.121, 10.229], [3.327, 2.777, 11.26], [8.265, 1.59, 6.305], [3.998, 8.982, 9.347], [1.324, 7.535, 10.429], [4.588, 2.949, 10.263], [7.662, 10.089, 9.997], [0.289, 7.352, 5.27], [3.415, 0.221, 6.13], [0.786, 7.442, 11.924], [2.548, 8.54, 9.989], [9.588, 9.929, 8.134], [3.253, 6.718, 12.774], [4.196, 10.45, 10.11], [7.755, 8.838, 12.422], [7.849, 1.303, 7.884], [10.303, 8.498, 8.184], [2.657, 5.803, 8.444], [1.618, 6.105, 9.654], [7.112, 9.356, 7.502], [8.732, 4.411, 6.296], [4.313, 8.902, 7.681], [8.168, 8.371, 5.268], [1.043, 1.746, 9.39], [0.532, 1.252, 13.254], [10.46, 8.094, 9.71], [4.19, 2.051, 7.82], [7.878, 3.098, 5.804], [5.735, 7.514, 19.123], [5.034, 5.179, 13.536], [0.602, 6.174, 19.64], [5.745, 3.757, 17.673], [0.673, 4.537, 23.326], [7.58, 9.496, 15.773], [4.175, 4.537, 23.327], [0.674, 9.786, 23.327], [9.426, 2.128, 21.317], [3.632, 4.782, 15.761], [2.826, 3.199, 17.46], [7.675, 9.785, 23.326], [6.791, 4.47, 13.952], [0.476, 4.893, 17.763], [4.16, 4.895, 17.973], [4.176, 9.786, 23.327], [2.285, 7.451, 19.136], [5.925, 10.103, 21.507], [5.923, 2.13, 21.318], [9.426, 10.102, 21.506], [4.114, 3.5, 19.546], [4.25, 0.938, 19.59], [9.51, 7.481, 19.205], [2.424, 8.635, 22.898], [4.171, 7.346, 23.264], [6.303, 9.141, 18.1], [9.426, 3.386, 22.9], [6.026, 7.494, 14.765], [4.175, 5.971, 21.797], [7.677, 4.536, 23.328], [7.677, 7.344, 23.267], [4.176, 2.096, 23.274], [7.842, 10.556, 17.433], [2.424, 4.855, 21.508], [0.761, 3.449, 19.21], [9.167, 8.995, 17.954], [9.426, 4.85, 21.504], [5.925, 3.385, 22.9], [9.426, 8.635, 22.898], [7.858, 5.117, 15.578], [0.675, 7.344, 23.271], [4.176, 0.724, 21.801], [2.419, 7.381, 21.313], [4.108, 6.229, 19.659], [0.676, 2.095, 23.273], [0.708, 8.815, 19.675], [7.49, 3.454, 16.703], [4.45, 10.271, 17.721], [2.427, 2.133, 21.319], [7.629, 6.793, 19.545], [9.468, 2.305, 19.18], [2.425, 3.387, 22.902], [0.73, 0.943, 19.74], [9.57, 6.293, 17.554], [2.484, 2.157, 19.204], [5.926, 4.853, 21.509], [5.926, 7.379, 21.315], [5.9, 2.396, 19.234], [5.537, 6.44, 17.469], [9.567, 3.444, 17.309], [7.739, 3.314, 19.01], [7.676, 0.721, 21.8], [0.674, 5.972, 21.797], [9.891, 0.883, 17.713], [5.993, 1.14, 17.61], [7.675, 2.094, 23.269], [0.676, 0.723, 21.8], [7.811, 0.873, 19.584], [7.677, 5.97, 21.798], [9.428, 7.378, 21.315], [5.925, 8.636, 22.897], [2.426, 10.107, 21.51], [8.237, 1.644, 16.075], [2.367, 0.456, 17.888], [0.692, 10.084, 18.298], [5.04, 5.67, 11.012], [3.922, 6.82, 14.813], [3.897, 8.651, 18.82], [7.771, 7.301, 16.228], [1.369, 8.4, 17.412], [2.315, 5.944, 17.749], [9.372, 7.342, 12.776], [2.143, 8.304, 14.734], [0.679, 8.501, 15.676], [6.068, 9.551, 14.265], [8.71, 0.723, 12.158], [9.779, 3.093, 11.761], [0.65, 10.31, 15.609], [1.023, 4.107, 15.864], [2.569, 0.136, 14.271], [10.384, 1.923, 15.616], [6.278, 3.103, 15.136], [9.669, 7.65, 14.92]]}, "run_times": ["melt and quench of 2 cells with the learned potential PET-MAD, 64 runs (165 atoms): 2,120 to 9,281 s each on 4 vCPUs (AMD EPYC, Intel Xeon).", "r²SCAN relaxation, 128 runs (165 atoms): 113 to 1,138 s each on 16 vCPUs (AMD EPYC, Intel Xeon).", "HSE06 single point, 4 runs (165 atoms): 720 to 931 s each on 16 vCPUs (Intel Xeon)."]}